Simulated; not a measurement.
{"formula": "PuBr3", "space_group": "C2/m", "property": "a calculation that gave no result", "of": {"calculation": "the phonons' Boltzmann equation", "settings": {"functional": "r2SCAN", "temperature": 300, "grain": 100}}, "method": {"name": "the phonons' Boltzmann equation, for the crystal as relaxed in r²SCAN+rVV10", "program": "dft"}, "notes": ["The remaining notes are on the crystal's structure and ground state.", "A partly filled 5f shell has several states in r²SCAN, and a calculation can end in one that is up to 0.1 eV per atom above the lowest, with another gap and another ranking of the magnetic orders.", "r²SCAN puts the filled 5f levels of plutonium too high and the empty ones too low, so the real gap may be much wider than r²SCAN's, as it was by 1.5 to 2 eV in our tests of three dioxides.", "r²SCAN+rVV10 can choose the wrong magnetic order, or give one to a crystal that really has none."], "caution": "The crystal's structure or ground state is in some doubt; see the notes after the results.", "structure": {"cell": {"a": 12.681, "b": 4.083, "c": 9.132, "beta": 90.47}, "sites": [["Pu", "4i", 0.2405, 0, 0.2483], ["Br", "4i", 0.1454, 0, 0.5661], ["Br", "4i", 0.1461, 0, 0.9335], ["Br", "4i", 0.4211, 0, 0.7497]], "relaxed_in": "r²SCAN+rVV10", "starting_structure": "a calculated one from the Materials Project"}, "ground_state": {"method": "r²SCAN+rVV10", "program": "dft", "energy_above_hull_meV_per_atom": 0, "magnetic_order": "ferromagnetic", "kind_of_order_is_decided_in_this_method": false}, "notes_on_the_results": {"notes": ["It was stopped before it finished.", "The remaining notes are on the crystal's structure and ground state.", "The ground state's moments on plutonium are the spins alone, without the orbital moments that spin–orbit coupling brings. The real moments on plutonium, and their order, may be quite different, or they may vanish.", "The magnetic order is undecided, since the lowest states are too close to rank with confidence.", "The gap depends on the order: in r²SCAN+rVV10 and on the same k-points, another state, with opposed spins and no net moment, has a gap that is 0.05 eV wider."]}, "run_times": {"this_calculation": ["PBEsol+U single point, 4 runs (8 atoms, spin-polarised): from 10 s (24 k-points, light settings) to 2.0 min (40 k-points) on 4 vCPUs (AMD EPYC), summing to 2.7 min.", "Drawing of randomly displaced supercells: 1 s on 4 vCPUs (AMD EPYC).", "PBEsol+U search for the lowest filling of the orbitals, 2 runs (8 atoms, 12 k-points, spin-polarised, light settings): 9 to 58 s each on 4 vCPUs (AMD EPYC).", "r²SCAN+rVV10 single point, 135 runs (spin-polarised): from 9.6 min (24 atoms, 24 k-points) to 56 min (40 atoms, 18 k-points) on 16 vCPUs, summing to 60 h.", "r²SCAN+rVV10 single point, 2 runs (40 atoms, 24 k-points, spin-polarised): 53 to 79 min each on 32 vCPUs (AMD EPYC).", "PBEsol+U relaxation (8 atoms, 40 k-points, spin-polarised, 19 steps): 4.3 min on 4 vCPUs (AMD EPYC).", "PBEsol+U relaxation (8 atoms, 162 k-points, spin-polarised, 2 steps): 40 s on 16 vCPUs (AMD EPYC).", "r²SCAN+rVV10 single point, with its SCF unconverged, 31 runs (spin-polarised): from 10 min (32 atoms, 18 k-points) to 34 min (40 atoms, 24 k-points) on 16 vCPUs, summing to 11 h.", "PBEsol+U single point with band energies (8 atoms, 162 k-points, bands at 90 k-points, spin-polarised): 20 s on 16 vCPUs (AMD EPYC).", "PBEsol+U single point with band energies (8 atoms, 162 k-points, bands at 10 k-points, spin-polarised): 44 s on 4 vCPUs (AMD EPYC).", "PBEsol+U DFPT permittivity and Born charges with their ground state (8 atoms, 81 k-points, 160-point k-mesh for the field's response in a reduced basis, 864-point k-mesh for the sum of the electric susceptibility, spin-polarised): 4.0 min on 16 vCPUs (AMD EPYC).", "Together these used 1207 vCPU-hours."]}}